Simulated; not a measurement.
{"formula": "HfZrFeNi", "space_group": "F-43m", "property": "optical response and colour of a metal", "method": {"name": "r²SCAN", "program": "dft", "known_error": "In our tests on 21 metals, its reflectance near 633 nm missed the measured one by 4 percentage points in the median, but by 19 to 28 in copper, TiN and AuAl₂, and in an earlier test by 38 in VN."}, "notes": ["The spectrum is that of independent particles, without local fields or spin–orbit coupling. The free electrons' damping isn't calculated, but taken as 0.1 eV. The transitions between bands are smeared by 0.1 eV, and their lifetimes, which would smooth peaks and dips, are left out.", "A reflectance is a flat surface's at normal incidence, and the colour is that of its mirror reflection in daylight. They and ε are means over polarisations. The film is free-standing and has that mean ε, and the sunlight is AM1.5G. The sphere is far smaller than the wavelength, and a value for a range is a mean over photon energy. The dip is the lowest clear local minimum from 390 to 750 nm, and its place is only rough.", "These are the figures of the magnetic order that is given, and can change much with that order. The plasma energy and colour can be far off if the moments are false.", "The lowest plasmon is taken as the first energy at which ε₁ rises through zero with an ε₂ under 2, or under 5 if that zero is sharp. The strongest peak of energy loss can lie far higher. Over 8 eV ε₁ often grazes zero, so the plasmon can be many eV wide, and another zero could have counted. Its energy hasn't been tested against measurement.", "The remaining notes are on the crystal's structure and ground state.", "r²SCAN puts the magnetic metals Cr, Fe and Co too low in energy beside many of their compounds, so one that has been made can seem unstable, most of all where that element is among its competing phases.", "r²SCAN can give a metal moments that are too large, or that the real one lacks, and can choose the wrong order."], "structure": {"cell": {"a": 6.369}, "sites": [["Hf", "4a", 0, 0, 0], ["Zr", "4b", 0.5, 0.5, 0.5], ["Fe", "4c", 0.25, 0.25, 0.25], ["Ni", "4d", 0.75, 0.75, 0.75]], "relaxed_in": "r²SCAN", "starting_structure": "a calculated one from the Alexandria database"}, "values": {"unscreened_plasma_energy_of_free_electrons_eV": 4.27, "lowest_plasmon_eV": 17.16, "interband_onset_eV": null, "reflectance_percent": {"450 nm": 44, "550 nm": 50, "633 nm": 50, "650 nm": 49}, "permittivity_at_633_nm": {"ε1": 3.0, "ε2": 18}, "dip_in_reflectance": {"wavelength_nm": 420, "reflectance_percent": 42}, "interband_ε2": {"0.5 eV": 62, "0.75 eV": 42, "1 eV": 34, "1.25 eV": 23, "1.5 eV": 17, "2 eV": 18, "3 eV": 13, "5 eV": 13}, "colour_CIELAB": {"L*": 76, "a*": -1, "b*": 6, "C*": 6}, "sunlight_absorbed_by_an_opaque_piece_percent": 43, "daylight_through_a_10_nm_film_percent": 26, "absorption_of_a_small_sphere_in_water_um2_per_um3": {"400 to 700 nm": 15, "700 to 1350 nm": 6.7}, "mean_interband_ε2_from_800_to_2500_nm": 33}, "ground_state": {"method": "r²SCAN", "program": "dft", "energy_above_hull_meV_per_atom": 129, "magnetic_order": "ferromagnetic"}, "notes_on_the_results": {"notes": ["The mean ε₁ first rises through zero at 1.69 eV, but with an ε₂ of 15 that is too damped to count as a plasmon. The lowest zero that is sharp, or has little loss, is the plasmon at 17.16 eV.", "Up to 8 eV, the mean ε₂ of the transitions between bands has a local peak of 16 at 3.6 eV. It is already over 1 at 0.3 eV, the lowest energy that is looked at, so no onset is given. A clear window, in which it stays under 1 just above the plasmon, is looked for only where the plasmon lies under 5 eV.", "The absorption of a small sphere of it in water has no strong, clear peak between 0.5 and 5 eV, but rises to 41 μm² per μm³ by 5 eV. The sphere's plasmon needs ε₁ near −3.5 and a small ε₂."]}, "run_times": {"this_property": ["r²SCAN single point with independent-particle optics (4 atoms, 3,456 k-points, 78 bands, k·p interpolation between the k-points, spin-polarised): 3.0 min on 4 vCPUs (Intel Xeon)."]}}